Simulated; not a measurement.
{"formula": "C6H15SSb", "space_group": "P31c", "property": "orbital make-up of the electronic states", "method": {"name": "r²SCAN+rVV10, with Löwdin's projections of the states", "program": "our DFT code", "known_error": "In our tests on 61 crystals, our DFT code and VASP agreed within 0.05 eV on a centre and 1 point on a share nine times in ten, but another choice of orbitals often changes a share by 10 to 60% of itself, and typically moves a centre by 0.1 eV, or by 0.3 for an early metal's d and 0.7 for a metal's p."}, "notes": ["Our DFT code projects the states on free atoms' orbitals, made orthogonal by Löwdin's method, and our own script averages over energy, so counts and shares are approximate.", "A shell's centre is the mean energy of the middle 80% of its filled states, over all its element's atoms, and its marks are the means around their 10% and 90% points. Its count includes its share of the bonds, so a formally empty shell has one too.", "Energies are from the valence-band top, and states are counted down to −12 eV, or −17 for C 2p, Sb 5s, Sb 5p and S 3p. A shell may have gaps between its marks, so its centre is a mean and needn't be a level. Weight in a distant band can pull a mark far out, and the centre too.", "The shares of the highest filled and the lowest empty state are means over any states that are degenerate with them. Those within 0.3 eV can differ, since a flatter band nearby can outweigh that state.", "The rest of the states lies in shells that aren't named, such as most elements' outer s, or in no orbital, as between the atoms.", "These states are calculated without spin–orbit coupling, which would split Sb 5p.", "The remaining notes are on the crystal's structure and ground state.", "In a crystal of molecules, the gap in r²SCAN+rVV10 was typically 35 to 45% narrower than by G₀W₀ in our tests."], "values": {"filled_shells": {"C 2p": {"electrons_per_atom": 3.4, "centre_eV": null, "lower_mark_eV": null, "upper_mark_eV": -2.4}, "Sb 5s": {"electrons_per_atom": 1.3, "centre_eV": -9.56, "lower_mark_eV": -14.2, "upper_mark_eV": -5.5}, "Sb 5p": {"electrons_per_atom": 2.4, "centre_eV": null, "lower_mark_eV": null, "upper_mark_eV": -2.0}, "H 1s": {"electrons_per_atom": 0.7, "centre_eV": -5.49, "lower_mark_eV": -10.7, "upper_mark_eV": -2.8}, "S 3p": {"electrons_per_atom": 4.9, "centre_eV": -0.67, "lower_mark_eV": -3.2, "upper_mark_eV": 0.0}}, "shares_within_0.3_eV_of_the_valence_band_top_percent": {"S 3p": 83, "C 2p": 12, "H 1s": 2, "the rest": 3}, "shares_within_0.3_eV_of_the_conduction_band_bottom_percent": {"S 3p": 21, "Sb 5s": 21, "C 2p": 18, "Sb 5p": 12, "H 1s": 9, "the rest": 20}, "shares_of_the_highest_filled_state_percent": {"S 3p": 83, "C 2p": 13, "H 1s": 1, "the rest": 3}, "shares_of_the_lowest_empty_state_percent": {"Sb 5s": 21, "C 2p": 20, "H 1s": 17, "S 3p": 12, "Sb 5p": 1, "the rest": 27}}, "structure": {"cell": {"a": 9.147, "c": 6.18}, "sites": [["C", "6c", 0.1257, 0.2844, 0], ["C", "6c", 0.1502, 0.7252, 0.1199], ["Sb", "2b", "1/3", "2/3", -0.0043], ["H", "6c", 0.0111, 0.2924, 0.0208], ["H", "6c", 0.0271, 0.6103, 0.1032], ["H", "6c", 0.0618, 0.9002, 0.0607], ["H", "6c", 0.1377, 0.8487, 0.827], ["H", "6c", 0.1787, 0.7496, 0.2922], ["S", "2b", "1/3", "2/3", 0.6259]], "relaxed_in": "r²SCAN+rVV10", "starting_structure": "a measured one from the Crystallography Open Database"}, "ground_state": {"method": "r²SCAN+rVV10", "program": "our DFT code", "energy_above_hull_meV_per_atom": 109, "magnetic_order": "none"}, "notes_on_the_results": {"notes": ["Part of C 2p lies far down, among the s bands, which pull its lower mark down to −8.1 eV, and can pull its centre too, which comes out at −4.81 eV, so neither is given as a value.", "Part of Sb 5p lies far down, among the s bands, which pull its lower mark down to −11.9 eV, and can pull its centre too, which comes out at −4.20 eV, so neither is given as a value."]}, "run_times": {"this_property": ["Our DFT code, r²SCAN+rVV10 single point with density of states (46 atoms, 4×4×4 k-mesh, 441-point k-mesh for the density of states): 41 s on 16 vCPUs (AMD EPYC)."]}}